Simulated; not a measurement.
{"formula": "NaAc2TaO6", "space_group": "P2_1/c", "property": "relaxed structure and formation energy", "method": {"name": "r²SCAN", "program": "dft", "known_error": "On oxides and halides in our tests, it missed measured formation enthalpies by 0.07 eV per atom and volumes by 1% on average."}, "notes": ["A learned potential took the relaxation's first steps, and DFT finished it. No distortion of lower symmetry was looked for, except any that an order of spins or orbitals brings, so the crystal may be unstable against one.", "The values with spin–orbit coupling rest on a further run, with no atom moved. All the others leave it out.", "The hull is built from a list of measured and predicted phases of these elements, in the same method. Most of those were relaxed by a learned potential and then loosely by DFT, which in a few left the potential's cell as it was.", "In our tests the cohesive energies of 22 transition metals missed by 0.4 eV per atom on average, and a compound carries its elements' errors in proportion.", "A label such as O1 counts that element's sites, in the structure's order.", "The formation energy is relative to bcc Na, fcc Ac, bcc Ta and O₂ molecules.", "Our list of phases has no other structure of this formula, so none was compared.", "Actinium has no stable isotope, so this crystal is radioactive.", "In a wide-gap oxide of Ti, V, Nb, Ta, Mo or W, the gap in r²SCAN is typically 0 to 15% below the measured edge of absorption, by our tests."], "structure": {"cell": {"a": 5.834, "b": 6.024, "c": 10.107, "beta": 124.97}, "sites": [["Na", "2a", 0, 0, 0], ["Ac", "4e", 0.2369, 0.0511, 0.7479], ["Ta", "2d", 0.5, 0, 0.5], ["O", "4e", 0.1772, 0.181, 0.4549], ["O", "4e", 0.2666, 0.726, 0.4437], ["O", "4e", 0.3672, 0.0374, 0.2707]], "relaxed_in": "r²SCAN", "before_relaxation": {"source": "a guess, made by putting other elements into another crystal's structure, and relaxing or resizing it with learned potentials", "space_group": "P2_1/c", "cell": {"a": 5.772, "b": 6.019, "c": 10.013, "beta": 124.74}, "sites": [["Na", "2a", 0, 0, 0], ["Ac", "4e", 0.238, 0.0501, 0.7483], ["Ta", "2d", 0.5, 0, 0.5], ["O", "4e", 0.1759, 0.1828, 0.4564], ["O", "4e", 0.266, 0.7265, 0.4454], ["O", "4e", 0.3633, 0.0374, 0.2689]]}}, "values": {"formation_energy_eV_per_atom": -3.344, "energy_above_hull_meV_per_atom": 0, "cohesive_energy_eV_per_atom": 6.66, "band_gap_eV": 4.72, "gap_is_direct": false, "least_direct_gap_eV": 4.83, "density_g_per_cm3": 8.6, "volume_Å3_per_atom": 14.56, "magnetic_order": "none", "formation_energy_with_spin_orbit_eV_per_atom": -3.34, "band_gap_with_spin_orbit_eV": 4.67, "least_direct_gap_with_spin_orbit_eV": 4.78, "dimensions_of_bonding": 3, "is_polar": false, "nearest_neighbours_Å": {"Ta–O": 1.99, "Na–O": 2.33, "Ac–O": 2.48}, "neighbours": {"Na": "6 O (2 at 2.33, 2 at 2.35 and 2 at 2.37 Å) [NaO₆ octahedron, angles 86 to 94°]", "Ac": "8 O at 2.48 to 2.98 Å [1 more O at 3.46 Å]", "Ta": "6 O (4 at 1.99 and 2 at 2.00 Å) [TaO₆ octahedron]", "O1": "1 Ta at 1.99 Å, 1 Na at 2.35 Å and 3 Ac (1 at 2.51, 1 at 2.82 and 1 at 2.88 Å)", "O2": "1 Ta at 2.00 Å, 1 Na at 2.37 Å and 3 Ac (1 at 2.52, 1 at 2.77 and 1 at 2.98 Å)", "O3": "1 Ta at 1.99 Å, 1 Na at 2.33 Å and 2 Ac at 2.48 and 2.56 Å"}, "shortest_distances_of_other_pairs_Å": {"Na–Ac": 3.4, "Ac–Ta": 3.42}, "lowest_mixture_of_other_formulas": [{"formula": "Ac3TaO7", "space_group": "Cmcm", "share_of_atoms": 0.733, "formation_energy_eV_per_atom": -3.598, "structure_is_by_analogy": true}, {"formula": "Na3TaO4", "space_group": "C2/m", "share_of_atoms": 0.267, "formation_energy_eV_per_atom": -2.521, "structure_is_by_analogy": true}], "energy_above_that_mixture_meV_per_atom": -33}, "notes_on_the_results": {"notes": ["Through its 6 O, Na shares faces with 2 Ac, edges with 4 Ac, and corners with 2 Ac and 6 Ta. Through its 8 O, Ac shares faces with 1 Na and 1 Ta, edges with 2 Na, 4 Ac and 2 Ta, and corners with 1 Na, 6 Ac and 1 Ta. Through its 6 O, Ta shares faces with 2 Ac, edges with 4 Ac, and corners with 6 Na and 2 Ac.", "The relaxed crystal is itself among the listed phases, one built by analogy with a form of NaLa₂TaO₆.", "No moments survive from a start with parallel spins.", "The band gap is indirect, from the zone-boundary point k = (0, 0.5, 0) to Γ. The least direct gap lies at a point near k = (0.21, 0, −0.18). Here k is in the reciprocal axes of the conventional cell."]}, "run_times": {"relaxation_and_ground_state": ["The learned potential PET-MAD, first guess at the structure, which DFT may not use (20 atoms): 16 s on 4 vCPUs (AMD EPYC).", "r²SCAN single point, 2 runs (20 atoms): 9 s (24 k-points) and 35 s (36 k-points, spin-polarised) on 4 vCPUs (AMD EPYC).", "r²SCAN single point (20 atoms, 140 k-points): 8 s on 16 vCPUs (AMD EPYC).", "r²SCAN relaxation (20 atoms, 36 k-points, 7 steps): 40 s on 16 vCPUs (Intel Xeon).", "r²SCAN single point with band energies, 2 runs (20 atoms, 36 k-points): 10 s (bands at 30 k-points) and 13 s (bands at 96 k-points) on 16 vCPUs.", "r²SCAN single point with band energies (20 atoms, 36 k-points, bands at 10 k-points): 14 s on 4 vCPUs (AMD EPYC).", "r²SCAN+SOC single point with band energies (20 atoms, 24 k-points, bands at 15 k-points): 77 s on 16 vCPUs (Intel Xeon).", "Together these used 44 vCPU-minutes."]}}